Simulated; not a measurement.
{"formula": "SrPd8Cu4", "space_group": "I4/mmm", "property": "orbital make-up of the electronic states", "method": {"name": "r²SCAN, with Löwdin's projections of the states", "program": "our DFT code", "known_error": "In our tests on 61 crystals, our DFT code and VASP agreed within 0.05 eV on a centre and 1 point on a share nine times in ten, but another choice of orbitals often changes a share by 10 to 60% of itself, and typically moves a centre by 0.1 eV, or by 0.3 for an early metal's d and 0.7 for a metal's p."}, "notes": ["Our DFT code projects the states on free atoms' orbitals, made orthogonal by Löwdin's method, and our own script averages over energy, so counts and shares are approximate.", "A shell's centre is the mean energy of the middle 80% of its filled states, over all its element's atoms, and its marks are the means around their 10% and 90% points. Its count includes its share of the bonds, so a formally empty shell has one too.", "Energies are from the Fermi level, and states are counted down to −12 eV. A shell may have gaps between its marks, so its centre is a mean and needn't be a level. Weight in a distant band can pull a mark far out, and the centre too.", "Densities of states are of both spins, and are converged to about 5%, except beside narrow peaks and in dips. Those at the Fermi level are averaged over about 0.1 eV, so beside a steep edge they take in its tail.", "The rest of the states lies in shells that aren't named, such as most elements' outer s, or in no orbital, as between the atoms. Most metals' empty p shells aren't projected on, so their neighbours' counts and shares take in part of that weight.", "The empty d shell of Sr is projected on for the shares, and not for the counts.", "The d shell of Sr is wide enough to take in part of the neighbours' states, so its weight at the Fermi level can be too high."], "structure": {"cell": {"a": 8.937, "c": 4.966}, "sites": [["Sr", "2a", 0, 0, 0], ["Pd", "8i", 0.3513, 0, 0], ["Pd", "8j", 0.2777, 0.5, 0], ["Cu", "8f", 0.25, 0.25, 0.25]], "relaxed_in": "r²SCAN", "starting_structure": "a calculated one from the Alexandria database"}, "values": {"filled_shells": {"Pd 4d": {"electrons_per_atom": 9.5, "centre_eV": -2.31, "lower_mark_eV": -4.2, "upper_mark_eV": -0.5}, "Cu 3d": {"electrons_per_atom": 9.8, "centre_eV": -2.22, "lower_mark_eV": -3.8, "upper_mark_eV": -0.8}}, "states_at_the_fermi_level_per_eV_per_atom": 0.57, "mean_states_per_eV_per_atom_in_ranges_from_the_fermi_level": {"−1.5 to 0 eV": 1.94, "−0.3 to 0 eV": 1.29, "0 to 0.3 eV": 0.36, "0 to 1.5 eV": 0.3}, "shares_at_the_fermi_level_percent": {"Pd 4d": 72, "Cu 3d": 9, "Sr 4d": 2, "the rest": 17}, "states_at_the_fermi_level_per_eV_per_atom_of_its_element": {"Sr 4d": 0.18, "Pd 4d": 0.66, "Cu 3d": 0.16}}, "ground_state": {"method": "r²SCAN", "program": "our DFT code", "energy_above_hull_meV_per_atom": 15, "magnetic_order": "none"}, "notes_on_the_results": {"notes": ["Within 1.5 eV of the Fermi level the density of states, per eV and atom and averaged over about 0.1 eV, is highest (2.44) at −0.75 eV. Within 1.5 eV of the Fermi level it is lowest (0.25) at +0.50 eV."]}, "run_times": {"this_property": ["Our DFT code, r²SCAN single point with density of states, 2 runs (13 atoms, 8×8×8 k-mesh, 15×15×15 k-mesh for the density of states): 36 to 54 s each on 16 vCPUs (AMD EPYC).", "Of these, the runs added for the analysis of the shells (methods run: r²SCAN) used 9.6 vCPU-minutes.", "Of these, the runs added for the analysis of the Fermi level (methods run: r²SCAN) used 14 vCPU-minutes.", "A calculation may also rest on runs that weren't added for it."]}}